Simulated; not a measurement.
{"formula": "La6GaAl2", "space_group": "Immm", "property": "relaxed structure and formation energy", "method": {"name": "r²SCAN", "program": "dft", "known_error": "On alloys and other crystals with few anions or none in our tests, it missed measured formation enthalpies by 0.05 eV per atom and volumes by 1.5% on average. Its competing phases and elements may have used any of our builds. Put on one zero, their energies agreed within 0.13 meV per atom in nine of ten, but about one magnetic run in fifty ended in another state."}, "notes": ["A learned potential took the relaxation's first steps, and DFT finished it. No distortion of lower symmetry was looked for, except any that an order of spins or orbitals brings, so the crystal may be unstable against one.", "The hull is built from a list of measured and predicted phases of these elements, in the same method. Most of those were relaxed by a learned potential and then loosely by DFT, which in a few left the potential's cell as it was.", "The states at the Fermi level are averaged over about 0.1 eV.", "A label such as La1 counts that element's sites, in the structure's order.", "The formation energy is relative to double hcp La, α-Ga and fcc Al.", "Our list of phases has no other structure of this formula, so none was compared."], "structure": {"cell": {"a": 10.362, "b": 10.339, "c": 10.774}, "sites": [["La", "8l", 0, 0.2828, 0.3288], ["La", "8m", 0.196, 0, 0.2541], ["La", "8n", 0.1728, 0.2622, 0], ["Ga", "2a", 0, 0, 0], ["Ga", "2c", 0.5, 0.5, 0], ["Al", "4e", 0.3649, 0, 0], ["Al", "4j", 0.5, 0, 0.3782]], "relaxed_in": "r²SCAN", "before_relaxation": {"source": "a calculated one from the Alexandria database", "space_group": "Immm", "cell": {"a": 10.282, "b": 10.326, "c": 10.742}, "sites": [["La", "8l", 0, 0.2819, 0.3285], ["La", "8m", 0.1964, 0, 0.2554], ["La", "8n", 0.1753, 0.2639, 0], ["Ga", "2a", 0, 0, 0], ["Ga", "2c", 0.5, 0.5, 0], ["Al", "4e", 0.3628, 0, 0], ["Al", "4j", 0.5, 0, 0.3772]]}}, "values": {"formation_energy_eV_per_atom": -0.301, "energy_above_hull_meV_per_atom": 85, "cohesive_energy_eV_per_atom": 4.04, "band_gap_eV": 0.0, "states_at_fermi_level_per_eV_per_atom": 1.14, "unenhanced_sommerfeld_coefficient_mJ_per_K2_per_mol_of_atoms": 2.69, "density_g_per_cm3": 5.51, "volume_Å3_per_atom": 32.06, "magnetic_order": "none", "dimensions_of_bonding": 3, "is_polar": false, "nearest_neighbours_Å": {"Al–Al": 2.62, "La–Al": 3.16, "La–Ga": 3.25}, "neighbours": {"La1": "3 Al (1 at 3.16 and 2 at 3.23 Å), 1 Ga at 3.46 Å and 9 La at 3.65 to 3.97 Å", "La2": "2 Al at 3.25 and 3.42 Å, 2 Ga at 3.34 and 3.41 Å and 9 La at 3.65 to 4.06 Å", "La3": "2 Ga at 3.25 and 4.19 Å, 3 Al (2 at 3.31 and 1 at 3.36 Å) and 9 La at 3.58 to 3.97 Å", "Ga1": "8 La (4 at 3.25 and 4 at 3.41 Å)", "Ga2": "12 La (4 at 3.34, 4 at 3.46 and 4 at 4.19 Å) [distorted icosahedron]", "Al1 and Al2": "1 Al at 2.62 to 2.80 Å and 8 La at 3.16 to 3.42 Å"}, "shortest_distances_of_other_pairs_Å": {"Ga–Al": 3.78}, "lowest_mixture_of_other_formulas": [{"formula": "La3Al", "space_group": "P6_3/mmc", "share_of_atoms": 0.518, "formation_energy_eV_per_atom": -0.259, "structure_is_from": "the Materials Project"}, {"formula": "La5Ga3", "space_group": "P4/ncc", "share_of_atoms": 0.296, "formation_energy_eV_per_atom": -0.557, "structure_is_from": "the Materials Project"}, {"formula": "LaAl", "space_group": "Cmcm", "share_of_atoms": 0.185, "formation_energy_eV_per_atom": -0.466, "structure_is_from": "the Materials Project"}], "energy_above_that_mixture_meV_per_atom": 85}, "notes_on_the_results": {"notes": ["Weak moments appear on a coarse mesh of k-points, but not on the finest."]}, "run_times": {"relaxation_and_ground_state": ["The learned potential PET-MAD, first guess at the structure, which DFT may not use (18 atoms): 12 s on 4 vCPUs (AMD EPYC).", "r²SCAN single point, 2 runs (18 atoms): 37 s (72 k-points, light settings) and 68 s (3×3×3 k-mesh, spin-polarised) on 4 vCPUs (Intel Xeon).", "r²SCAN single point, 16 runs (spin-polarised): from 16 s (18 atoms, 72 k-points, light settings) to 3.6 min (18 atoms, 192 k-points) on 16 vCPUs, summing to 14 min.", "r²SCAN relaxation (18 atoms, 72 k-points, spin-polarised, 6 steps): 57 s on 16 vCPUs (AMD EPYC).", "r²SCAN single point with band energies (18 atoms, 96 k-points, bands at 90 k-points): 29 s on 16 vCPUs (AMD EPYC).", "Together these used 4.3 vCPU-hours."]}}